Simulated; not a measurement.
{"formula": "Zn4Se3S", "space_group": "R3m", "property": "point defect", "of": {"defect": "interstitial S"}, "method": {"name": "r²SCAN supercell at one k-point, searched from several starting structures in PBEsol, corrected for its size, and set against HSE06's band edges", "program": "VASP 6.6.1, with our DFT code for the band edges and the permittivity, and pydefect 0.10.1 for the correction", "known_error": "This sort of defect wasn't checked systematically, but donors' levels deeper than 0.1 eV were 0.4 eV from measured ones on average, and anion vacancies' 0.6 eV; formation energies were 0.5 eV off for Schottky and Frenkel pairs, nearly all in halides, and a like calculation of neutral oxygen vacancies was 0.8 eV off."}, "notes": ["Charges from +2 to −2 were calculated, in a supercell of 56 atoms whose images lie 10.5 Å apart. There, at one mean-value k-point, away from Γ, VASP relaxed 17 defect structures with PBEsol, and then, with r²SCAN, the best at each charge that the defect held. A relaxation stops, often at its first step in the second functional, once it is predicted to gain under 4 meV more in the first or 8 meV in the second, and that gain is counted. One that runs out of steps may have up to 50 meV left. The size correction (after Kumagai and Oba) uses a static permittivity of 9.2 to 9.3 by axis.", "The remaining notes are on the crystal's structure and ground state.", "The gap in r²SCAN is typically 20 to 30% too narrow, by our tests."], "caution": "Some of these results are doubtful; see the notes after them.", "structure": {"cell": {"a": 3.957, "c": 38.791}, "sites": [["Zn", "3a", 0, 0, 0], ["Zn", "3a", 0, 0, 0.2482], ["Zn", "3a", 0, 0, 0.4966], ["Zn", "3a", 0, 0, 0.7448], ["Se", "3a", 0, 0, 0.3114], ["Se", "3a", 0, 0, 0.5598], ["Se", "3a", 0, 0, 0.8081], ["S", "3a", 0, 0, 0.0602]], "relaxed_in": "r²SCAN", "starting_structure": "a calculated one from the Alexandria database"}, "values": {"host_band_gap_eV": 2.47, "stable_charges": [1, 0, -2], "transition_levels": [{"charges": "+1/0", "above_valence_band_eV": 0.3, "below_conduction_band_eV": 2.17}, {"charges": "0/-2", "above_valence_band_eV": 2.29, "below_conduction_band_eV": 0.18}], "formation_energy_with_fermi_level_at_valence_band_top_eV": {"+2": 2.33, "+1": 1.82, "0": 2.12, "-1": 5.01, "-2": 6.71}, "formation_energy_with_fermi_level_in_mid_gap_eV": 2.12, "growth_for_these_energies": {"favours_the_defect": "most", "chemical_potentials_from_elements_at_0_K_eV": {"S": -0.26}, "in_equilibrium_with": ["the phases into which the crystal would decompose, in its place", "elemental Se", "solid ZnS from the Materials Project", "solid ZnSe from the Materials Project"]}, "opposite_growth": {"chemical_potentials_from_elements_at_0_K_eV": {"S": -1.96}, "in_equilibrium_with": ["the phases into which the crystal would decompose, in its place", "elemental Zn", "solid ZnS from the Materials Project"], "adds_to_formation_energy_eV": 1.7}, "unpaired_electrons": {"+1": 1, "0": 0, "-2": 0}, "capture_of_a_carrier": {"charge_before": 1, "captures": "electron", "zero_phonon_line_eV": 2.17, "relaxation_energy_eV": 0.27, "mean_phonon_energy_meV": 30, "huang_rhys_factor": 9.0, "classical_barrier_to_nonradiative_capture_eV": 3.41, "emission_peak_if_radiative_eV": 1.91, "emission_width_at_300_K_eV": 0.29}}, "ground_state": {"method": "r²SCAN", "program": "our DFT code", "energy_above_hull_meV_per_atom": 9, "magnetic_order": "none"}, "notes_on_the_results": {"notes": ["Aligned by the mean electrostatic potential, HSE06's valence-band top lies 0.35 eV below r²SCAN's, and its conduction-band bottom 0.22 eV above r²SCAN's, whose gap is 1.91 eV with the supercell's settings. Unless it is said below, a deep level stays put while those edges move, so its depth changes by that edge's shift.", "The level (0/−2) takes more than one electron at once (negative U), and there the charge −1 lies 0.59 eV higher.", "At a charge of −2, it has 4 Zn at 2.27 to 2.46 Å, and one Zn atom has moved 0.9 Å towards it. At a charge of 0, it has 1 S at 2.03 Å and 2 Zn at 2.29 Å, and one S atom has moved 1.0 Å away from it. At a charge of +1, with one unpaired electron and 62% of the atoms' spin on two S and one Se, it has 1 S at 1.99 Å and 2 Zn at 2.33 to 2.38 Å, and one S atom has moved 1.0 Å away from it.", "At a charge of +2 it or the atoms near it can rearrange, but the best such structure that was found misses being stable by 0.51 eV where it comes nearest: it has 2 Se at 2.25 to 2.31 Å and 1 Zn at 2.29 Å, and one Zn atom has moved 1.2 Å away from it.", "These energies put the crystal 9 meV per atom above its competing phases of other formulas, which is within the functional's error, so it is taken as level with them, which narrows the chemical potentials' range or fixes them. From its element at 0 K, whatever else that would form, it costs 0.26 eV less.", "At a charge of +1 the defect can capture an electron from the conduction-band bottom, which frees 2.17 eV. The atoms then move, by 2.6 amu^½ Å in mass-weighted distance, and give 0.27 eV to phonons, so the emission peaks at 1.91 eV. Of that relaxation, 0.09 eV is the correction for the cell's size, mostly for the ions' polarisation beyond it. The motion and its forces are only those within the cell. By the forces that set off that motion, the phonons' mean energy is 30 meV, and so the Huang–Rhys factor is 9.0. That makes the band 0.21 eV wide at half its height in the cold, and 0.29 eV at 300 K. The two states' parabolas cross 3.4 eV up, which is the classical barrier to capture without light. Any error in HSE06's gap passes into these energies. Stiff modes rule the phonons' mean energy, so the Huang–Rhys factor is a lower bound. In our tests in GaN, this method's emission peaks were 0.15 to 0.9 eV too low.", "That near the conduction-band bottom, and at so high a charge, (0/−2) may not lie in the gap at all, given the error of the correction for the cell's size. Not every starting structure settled in the search for a distortion that traps a hole at a charge of −2, so a lower state at a charge of −1 may have been missed.", "These further numbers aren't settled. At a charge of −1 the search for a trapped hole found one that is bound by 1.99 eV, but without the hole that structure relaxes in PBEsol to 0.11 eV below the counted one at −2.", "The level (+1/0) lies inside r²SCAN's own valence band, and would leave the gap if it moved with that edge to HSE06's. The level (0/−2) lies inside r²SCAN's own conduction band, and would leave the gap if it moved with that edge to HSE06's. Each charge's spin was chosen at a k-point that splits degenerate levels, and in PBEsol unless another came close there, so a higher one may be the true one. Only its likeliest places were calculated, so a lower one may have been missed. Only the nearest neighbours are listed, so longer bonds may be left out. HSE06 often makes so wide a gap too narrow, by a few tenths of an eV or, in the widest, by over 2 eV, so levels may lie further from one edge or both than is given, and one just inside the true gap may be missed. The edges' error also passes into the formation energies of charged states, and of those with a shallow or localised carrier."]}, "run_times": {"this_property": ["Our DFT code, r²SCAN single point (8 atoms, 64 k-points): 6 s on 4 vCPUs (Intel Xeon Platinum 8488C).", "Our DFT code, HSE06 single point (8 atoms, 64 k-points): 29 s on 16 vCPUs (AMD EPYC).", "Our DFT code, r²SCAN single point with band energies (8 atoms, 121 k-points, bands at 4 k-points): 11 s on 4 vCPUs (Intel Xeon Platinum 8488C).", "Our DFT code, r²SCAN DFPT Γ-point phonons, permittivity and Born charges with their ground state (8 atoms, 100 k-points, further k-points of its own for the field's response): 3.2 min on 4 vCPUs (AMD EPYC 7R32).", "pydefect, finite-size charge corrections, 25 runs: 2 to 5 s each on 4 vCPUs (AMD EPYC), summing to 65 s.", "Its runs, timed or not, include those on the perfect crystal, and any on an element, but not those behind its hull of competing phases."]}}